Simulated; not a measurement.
{"formula": "Mg8NiGa2", "space_group": "C2/m", "property": "relaxed structure and formation energy", "method": {"name": "r²SCAN", "program": "dft", "known_error": "On alloys and other crystals with few anions or none in our tests, it missed measured formation enthalpies by 0.05 eV per atom and volumes by 1.5% on average. Its competing phases and elements may have used any of our builds. Put on one zero, their energies agreed within 0.13 meV per atom in nine of ten, but about one magnetic run in fifty ended in another state."}, "notes": ["A learned potential took the relaxation's first steps, and DFT finished it. No distortion of lower symmetry was looked for, except any that an order of spins or orbitals brings, so the crystal may be unstable against one.", "The hull is built from a list of measured and predicted phases of these elements, in the same method. Most of those were relaxed by a learned potential and then loosely by DFT, which in a few left the potential's cell as it was.", "In our tests the cohesive energies of 22 transition metals missed by 0.4 eV per atom on average, and a compound carries its elements' errors in proportion.", "The states at the Fermi level are averaged over about 0.1 eV.", "A label such as Mg1 counts that element's sites, in the structure's order.", "The formation energy is relative to hcp Mg, ferromagnetic fcc Ni and α-Ga.", "Our list of phases has no other structure of this formula, so none was compared."], "structure": {"cell": {"a": 15.396, "b": 4.572, "c": 6.577, "beta": 113.43}, "sites": [["Mg", "4i", 0.0993, 0, 0.4243], ["Mg", "4i", 0.1566, 0, 0.9289], ["Mg", "4i", 0.3112, 0, 0.7379], ["Mg", "4i", 0.4808, 0, 0.2074], ["Ni", "2a", 0, 0, 0], ["Ga", "4i", 0.3211, 0, 0.3213]], "relaxed_in": "r²SCAN", "before_relaxation": {"source": "a calculated one from the Alexandria database", "space_group": "C2/m", "cell": {"a": 15.526, "b": 4.687, "c": 6.537, "beta": 113.36}, "sites": [["Mg", "4i", 0.1022, 0, 0.4208], ["Mg", "4i", 0.1535, 0, 0.9261], ["Mg", "4i", 0.3115, 0, 0.7456], ["Mg", "4i", 0.483, 0, 0.2117], ["Ni", "2a", 0, 0, 0], ["Ga", "4i", 0.3209, 0, 0.3202]]}}, "values": {"formation_energy_eV_per_atom": -0.091, "energy_above_hull_meV_per_atom": 58, "cohesive_energy_eV_per_atom": 2.27, "band_gap_eV": 0.0, "states_at_fermi_level_per_eV_per_atom": 0.32, "unenhanced_sommerfeld_coefficient_mJ_per_K2_per_mol_of_atoms": 0.76, "density_g_per_cm3": 3.07, "volume_Å3_per_atom": 19.31, "magnetic_order": "none", "dimensions_of_bonding": 3, "is_polar": false, "nearest_neighbours_Å": {"Mg–Ni": 2.59, "Mg–Ga": 2.8}, "neighbours": {"Mg1": "1 Ni at 2.59 Å, 2 Ga at 2.81 Å and 6 Mg at 2.92 to 3.09 Å", "Mg2": "1 Ni at 2.63 Å, 3 Ga (1 at 2.81 and 2 at 2.92 Å) and 6 Mg at 3.00 to 3.10 Å", "Mg3": "3 Ga (1 at 2.80 and 2 at 2.98 Å) and 8 Mg at 3.07 to 3.15 Å", "Mg4": "2 Ni at 2.74 Å, 2 Ga at 2.84 and 3.38 Å and 7 Mg at 2.92 to 3.15 Å", "Ni": "8 Mg (2 at 2.59, 2 at 2.63 and 4 at 2.74 Å) [distorted cube]", "Ga": "10 Mg (9 at 2.80 to 2.98 and 1 at 3.38 Å)"}, "lowest_mixture_of_other_formulas": [{"formula": "Mg", "share_of_atoms": 0.409}, {"formula": "Mg5Ga2", "space_group": "Ibam", "share_of_atoms": 0.318, "formation_energy_eV_per_atom": -0.142, "structure_is_from": "the Materials Project"}, {"formula": "MgNiGa", "space_group": "Cmcm", "share_of_atoms": 0.273, "formation_energy_eV_per_atom": -0.383, "structure_is_from": "our own calculations"}], "energy_above_that_mixture_meV_per_atom": 58}, "notes_on_the_results": {"notes": ["No moments survive from a start with parallel spins."]}, "run_times": {"relaxation_and_ground_state": ["The learned potential PET-OMat, first guess at the structure, which DFT may not use (11 atoms): 9 s on 4 vCPUs (AMD EPYC).", "r²SCAN single point, 2 runs (11 atoms): 10 s (160 k-points, light settings) and 15 s (48 k-points, spin-polarised) on 4 vCPUs (AMD EPYC).", "r²SCAN single point, 2 runs (11 atoms): 8 s (160 k-points, spin-polarised, light settings) and 12 s (480 k-points) on 16 vCPUs (AMD EPYC).", "r²SCAN relaxation, 2 runs (11 atoms, 4 steps): 12 s (200 k-points) and 20 s (480 k-points) on 16 vCPUs (AMD EPYC).", "r²SCAN single point with band energies (11 atoms, 243 k-points, bands at 282 k-points): 15 s on 16 vCPUs (AMD EPYC).", "Together these used 20 vCPU-minutes."]}}